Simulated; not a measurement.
{"formula": "BaH2", "space_group": "Pnma", "property": "dielectric response", "method": {"name": "r²SCAN perturbation theory, at 0 K", "program": "dft", "known_error": "In our tests against measurements, in r²SCAN, electronic permittivities of main-group and closed-shell compounds were typically 4% too high (65 crystals), and static ones under 20 were 4% off (85, mostly measured at room temperature)."}, "notes": ["The indices and the reflectance, at normal incidence, hold well below the gap and above the vibrations, and the polarisability is by Clausius and Mossotti's relation. A single permittivity is a mean over directions, and the single index and the reflectance follow from the mean electronic permittivity. The principal indices are listed lowest first, and the birefringence is their spread.", "Tensors have x along a and y in the plane of a and b, and a Born tensor is that of the atom at its site's listed position, with a row for each direction of the field. An element's sites are numbered in the structure's order.", "The listed frequencies are harmonic, at Γ and transverse, with each degenerate set given once. Stability away from Γ wasn't calculated.", "The remaining notes are on the crystal's structure and ground state.", "The gap in r²SCAN is typically 20 to 30% too narrow, by our tests."], "caution": "The crystal's structure or ground state is in some doubt; see the notes after the results.", "values": {"static_permittivity": 10.5, "electronic_permittivity": 3.94, "ionic_permittivity": 6.52, "refractive_index": 1.99, "principal_refractive_indices": [1.969, 1.982, 2.007], "birefringence": 0.038, "reflectance_below_the_gap": 0.109, "electronic_polarisability_Å3_per_formula_unit": 6.56, "static_permittivity_tensor": [[10.3, 0, 0], [0, 10.1, 0], [0, 0, 10.9]], "electronic_permittivity_tensor": [[3.93, 0, 0], [0, 3.88, 0], [0, 0, 4.03]], "born_charges_e": [{"site": "Ba", "mean": 2.14, "tensor": [[2.11, 0, 0.04], [0, 2.11, 0], [0.13, 0, 2.2]]}, {"site": "H1", "mean": -1.05, "tensor": [[-1.04, 0, 0.03], [0, -0.98, 0], [0.05, 0, -1.13]]}, {"site": "H2", "mean": -1.09, "tensor": [[-1.08, 0, -0.01], [0, -1.13, 0], [-0.05, 0, -1.07]]}], "infrared_active_frequencies_cm-1": [87, 112, 500, 506, 526, 569, 622, 705, 824, 856, 888, 979], "permittivity_that_each_adds": [0.0, 0.05, 1.92, 0.7, 1.86, 1.19, 0.11, 0.19, 0.22, 0.14, 0.12, 0.0], "other_optical_frequencies_cm-1": [58, 67, 68, 84, 92, 109, 125, 529, 546, 550, 582, 586, 623, 695, 753, 772, 775, 806, 842, 843, 945], "highest_polar_longitudinal_frequency_cm-1": 1027}, "structure": {"cell": {"a": 6.806, "b": 4.147, "c": 7.867}, "sites": [["Ba", "4c", 0.2394, 0.25, 0.1136], ["H", "4c", 0.3545, 0.25, 0.4292], ["H", "4c", 0.4712, 0.25, 0.8197]], "relaxed_in": "r²SCAN", "starting_structure": "a measured one from the Crystallography Open Database"}, "ground_state": {"method": "r²SCAN", "program": "dft", "energy_above_hull_meV_per_atom": 0, "magnetic_order": "none"}, "notes_on_the_results": {"notes": ["Of the 6.52 that the ions add to the mean permittivity, 1.92 comes from the vibration at 500 cm⁻¹ (kinetic energy 99% H), 1.86 from that at 526 cm⁻¹ (99% H) and 1.19 from that at 569 cm⁻¹ (99% H). The polar vibrations' mean frequency, weighted by what each adds and taken over inverse squares, is 540 cm⁻¹. That leaves out those under 500 cm⁻¹, which together add only 0.06.", "The lowest optical vibration's kinetic energy is 99% Ba, and the highest one's 100% H.", "The structure's symmetry forbids piezoelectricity.", "The remaining notes are on the crystal's structure and ground state.", "Learned potentials relaxed some other structures of this formula and put them higher, and DFT didn't calculate them, so one may still be lower."]}, "run_times": {"this_property": ["r²SCAN DFPT Γ-point phonons, permittivity and Born charges with their ground state (12 atoms, 54 k-points, further k-points of its own for the field's response): 19 s on 16 vCPUs (Intel Xeon)."]}}